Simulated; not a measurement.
{"formula": "TaVSe4", "space_group": "C2/m", "property": "one free layer's structure and bands, and the energy to peel it off the crystal", "method": {"name": "r²SCAN+rVV10", "program": "dft", "known_error": "Layers with moments or a Hubbard U are all but untested against measurement, and in our tests of r²SCAN+rVV10 on others its exfoliation energies lay within the wide scatter of measurements for three crystals and 35% under the one measurement for a fourth, and of gapless layers only graphene has been compared, whose work function it put 0.3 eV too low."}, "notes": ["The layer's values leave out spin–orbit coupling.", "The free layer keeps the order of spins that it has within the crystal, and no other was tried.", "r²SCAN can give a metal moments that the real one lacks, so the layer's may be false, and so may the bands that it has with them.", "The shortest contact between the crystal's layers is Se–Se.", "The layer was relaxed with about 14 Å of vacuum between its images, keeping its symmetry, and wasn't tested for distortions or unstable vibrations. Its cell is converged to about 0.3% by its stress, with any steps made between relaxations in fixed cells.", "The space group and the ground state are the bulk crystal's, as are the sizes of the errors in the later notes, though their warnings about the method hold for the layer too.", "The remaining notes are on the crystal's structure and ground state.", "Without a U, r²SCAN+rVV10 can turn an insulating sulfide or selenide with moments into a metal, as r²SCAN did GaV₄S₈ in our tests, though most such metals had no gap in HSE06 either.", "r²SCAN+rVV10 can give a metal moments that are too large, or that the real one lacks, and can choose the wrong order."], "caution": "Some of these results are doubtful; see the notes after them.", "structure": {"free_layer": {"layer_group_in_its_standard_setting": "p2/m11", "cell": {"a": 3.469, "b": 12.11, "gamma": 90.0}, "columns": ["element", "x", "y", "height_Å", "moment_within_its_sphere_μB"], "atoms": [["Ta", 0.0, 0.0, 0.0, 0.0], ["Ta", 0.0, 0.5, 0.0, 0.0], ["V", 0.5, 0.25, 0.0, 1.59], ["V", 0.5, 0.75, 0.0, -1.59], ["Se", 0.5, 0.0852, -1.596, 0.0], ["Se", 0.5, 0.5852, -1.596, 0.0], ["Se", 0.0, 0.3312, -1.558, -0.05], ["Se", 0.0, 0.8312, -1.558, 0.05], ["Se", 0.0, 0.1688, 1.558, -0.05], ["Se", 0.0, 0.6688, 1.558, 0.05], ["Se", 0.5, 0.4148, 1.596, 0.0], ["Se", 0.5, 0.9148, 1.596, 0.0]], "relaxed_in": "r²SCAN+rVV10"}, "bulk_crystal": {"cell": {"a": 13.8, "b": 3.474, "c": 6.067, "beta": 115.69}, "sites": [["Ta", "2a", 0, 0, 0], ["V", "2d", 0, 0.5, 0.5], ["Se", "4i", 0.125, 0, 0.4605], ["Se", "4i", 0.3721, 0, 0.0441]], "relaxed_in": "r²SCAN+rVV10", "starting_structure": "a calculated one from the Alexandria database"}}, "values": {"exfoliation_energy_meV_per_Å2": 22.4, "exfoliation_energy_meV_per_atom": 79, "layer_band_gap_eV": 0.0, "layer_states_at_fermi_level_per_eV_per_atom": 0.17, "layer_band_overlap_eV": 0.12, "layer_work_function_eV": 5.41, "layer_magnetic_order": "antiferromagnetic", "layer_thickness_between_outermost_nuclei_Å": 3.19, "layer_strain_when_freed_percent": -0.2, "layer_spacing_in_the_crystal_Å": 6.22, "shortest_contact_between_layers_Å": 3.62}, "ground_state": {"method": "r²SCAN+rVV10", "program": "dft", "energy_above_hull_meV_per_atom": 2, "magnetic_order": "antiferromagnetic"}, "notes_on_the_results": {"notes": ["The layer's bands overlap only slightly, and the method makes gaps too narrow, so the real layer may have one.", "The cell given is the layer's magnetic one, with 2 times the area of its chemical cell."]}, "run_times": {"this_property": ["r²SCAN+rVV10 single point, 11 runs (12 atoms, spin-polarised): from 23 s (80 k-points, cell with vacuum) to 1.9 min (880 k-points) on 16 vCPUs (AMD EPYC), summing to 15 min.", "r²SCAN+rVV10 relaxation in a fixed cell, 4 runs (12 atoms, 80 k-points, spin-polarised, cell with vacuum, 4 steps): 30 to 42 s each on 16 vCPUs, summing to 2.5 min.", "r²SCAN+rVV10 single point with band energies, 3 runs (12 atoms, 80 k-points, spin-polarised, cell with vacuum): from 39 s (bands at 38 k-points) to 64 s (bands at 109 k-points) on 16 vCPUs (AMD EPYC), summing to 2.5 min.", "Together these used 5.3 vCPU-hours."]}}